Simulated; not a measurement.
{"formula": "VNiZn", "space_group": "I4mm", "property": "plasma frequency and Fermi velocity", "method": {"name": "r²SCAN", "program": "The DFT code and BoltzTraP2 26.3.1", "known_error": "In our tests on 28 metals, its plasma frequencies missed the measured ones by 13% in the median and were mostly too high, most of all in the magnets Fe and FeSn, at 1.7 and 2.6 times the measured."}, "notes": ["BoltzTraP2 interpolated the bands from 436 irreducible k-points. The sums over the Fermi surface are at 300 K, without spin–orbit coupling, averaged over magnetic domains. The plasma frequency is Drude's, unscreened. All electrons are taken to have one mean free path λ, which isn't calculated. Correlations that make electrons heavier are left out.", "These are the figures of the magnetic order that is given, and can change much with that order."], "caution": "The crystal's structure or ground state is in some doubt; see the notes after the results.", "values": {"plasma_frequency_eV": 3.69, "rms_fermi_velocity_1e5_m_per_s": 3.01, "resistivity_times_mean_free_path_1e-16_ohm_m2": 11.7, "lowest_plasma_frequency_eV": 3.65, "highest_plasma_frequency_eV": 3.77, "resistivity_times_mean_free_path_along_best_axis_1e-16_ohm_m2": 11.4, "resistivity_times_mean_free_path_along_worst_axis_1e-16_ohm_m2": 12.2}, "structure": {"cell": {"a": 2.601, "c": 10.939}, "sites": [["V", "2a", 0, 0, 0], ["Ni", "2a", 0, 0, 0.3415], ["Zn", "2a", 0, 0, 0.6847]], "relaxed_in": "r²SCAN", "starting_structure": "a calculated one from the Alexandria database"}, "ground_state": {"method": "r²SCAN", "program": "dft", "energy_above_hull_meV_per_atom": 59, "magnetic_order": "antiferromagnetic"}, "notes_on_the_results": {"notes": ["The plasma frequency is 3.65 eV in the ab plane and 3.77 along c, with a root mean square of 3.69. On their own k-mesh, these sums have 0.71 states per eV and atom at the Fermi level.", "The resistivity times λ is 11.4 × 10⁻¹⁶ Ω m² in the ab plane and 12.2 along c, with a harmonic mean of 11.7.", "The remaining notes are on the crystal's structure and ground state.", "Only some starts reach its moments, and DFT often gives such a metal moments that the real one lacks, so this one's may not be real."]}, "run_times": {"this_property": ["r²SCAN single point with band energies, 3 runs (6 atoms, 1,200 k-points, spin-polarised): from 8 s (bands at 170 k-points) to 36 s (bands at 436 k-points) on 16 vCPUs, summing to 64 s.", "BoltzTraP2, band interpolation and Boltzmann transport, 2 runs (6 atoms, 12 bands): 7 s (170 irreducible k-points) and 8 s (436 irreducible k-points) on 4 vCPUs (AMD EPYC).", "Together these used 18 vCPU-minutes."]}}